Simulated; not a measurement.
{"formula": "CaPt2O6", "space_group": "P-31m", "property": "magnetic ordering temperature, exchange couplings and magnons", "method": {"name": "r²SCAN linear response, with a classical Monte Carlo", "program": "The DFT code and UppASD 6.0.2"}, "notes": ["These values belong to the calculated collinear order, which may well not be the real one, and another order would have others.", "The spins are turned slightly, with all the electrons free to relax, and the energy is mapped on E = −Σ J e·e over pairs of unit vectors, so a positive J favours parallel spins.", "The Curie–Weiss temperature is much rougher than an ordering temperature, and can have the wrong sign where couplings compete.", "A coupling's neighbours are the number of such pairs that an atom of its first site has, on average.", "The values leave out spin–orbit coupling.", "The remaining notes are on the crystal's structure and ground state.", "Without a U, r²SCAN can turn an insulating oxide or halide with moments into a metal.", "The magnetic orders were compared without spin–orbit coupling, which is strong on Pt, and can change which is lowest.", "r²SCAN can give a metal moments that are too large, or that the real one lacks, and can choose the wrong order."], "caution": "Some of these results are doubtful; see the notes after them.", "structure": {"cell": {"a": 5.222, "c": 4.921}, "sites": [["Ca", "1a", 0, 0, 0], ["Pt", "2d", "1/3", "2/3", 0.5], ["O", "6k", 0.3639, 0, 0.2847]], "relaxed_in": "r²SCAN", "starting_structure": "a calculated one from the Alexandria database"}, "values": {"curie_temperature_K": 231, "mean_field_temperature_K": 374, "curie_weiss_temperature_K": 374, "model_keeps_the_order": true, "magnon_bandwidth_meV": 375, "spin_wave_stiffness_meV_Å2": 310, "exchange_stiffness_pJ_per_m": 2.1, "mean_spins_with_what_they_induce_μB": {"Pt": 1.0}, "chief_couplings": [{"pair": "Pt–Pt", "distance_Å": 3.02, "neighbours": 3, "J_meV": 26.1}, {"pair": "Pt–Pt", "distance_Å": 4.92, "neighbours": 2, "J_meV": 3.3}, {"pair": "Pt–Pt", "distance_Å": 5.22, "neighbours": 6, "J_meV": 0.38}, {"pair": "Pt–Pt", "distance_Å": 5.77, "neighbours": 6, "J_meV": 1.0}, {"pair": "Pt–Pt", "distance_Å": 6.03, "neighbours": 3, "J_meV": 4.7}, {"pair": "Pt–Pt", "distance_Å": 7.98, "neighbours": 6, "J_meV": -0.8}]}, "ground_state": {"method": "r²SCAN", "program": "dft", "energy_above_hull_meV_per_atom": 80, "magnetic_order": "ferromagnetic"}, "notes_on_the_results": {"notes": ["An oxide or a halide without a gap is often a false metal, whose couplings can be far from the real crystal's.", "In this calculation it is a metal. The moment on O (0.20 μB) counts as induced, and not as a spin. Induced moments are by Hirshfeld's partitioning.", "All of one atom's couplings add up to: Pt +96.7 meV. The model fades them out between 12 and 24 Å, and each sum is of the faded ones, though the chief couplings are given whole.", "In the model this order is stable against every small turn, so no spiral, canting or other order lies lower.", "Moments this small change their size as they turn, which the model leaves out, so the temperatures may be wrong by a factor of two or more.", "The magnons are from linear spin-wave theory without anisotropy. Their stiffness is the geometric mean of three principal values that run from 250 to 340 meV Å². The higher magnons would be broadened by the electrons' spin flips. The model holds these small moments at a fixed size, so its magnons may be far off.", "The response is on a k-mesh of 1,000 points, with a smearing of 0.1 eV.", "A metal's distant couplings converge slowly. In our test on 142 metals of up to 16 atoms, by the force theorem, a k-mesh 1.5 times as fine, with the couplings faded out by 36 Å, changed the mean-field temperature by a median 1%. It changed those stiffnesses and magnon speeds that we would give as values by a median 3%, and one in ten by over 14%, and it reversed the order's stability against small turns in 9 of the metals.", "The remaining notes are on the crystal's structure and ground state.", "The Pt ions lie on a symmetry axis and, by a rough count from the net moment, may have their d level partly filled. Uniform strains that split it led to no clearly lower state, but no run started from a Jahn–Teller distortion that alternates from ion to ion. So r²SCAN could have missed a gap that needs such a distortion, or an order of the orbitals or charges.", "Spin–orbit coupling takes the ground state's density of states at the Fermi level from 0.63 to 0.79 per eV per atom. So large a change may come from a sharp peak, and is then unreliable."]}, "run_times": {"this_property": ["r²SCAN single point (9 atoms, 150 k-points, spin-polarised, light settings): 7 s on 4 vCPUs (AMD EPYC).", "r²SCAN single point with exchange couplings (9 atoms, 10×10×10 k-mesh, spin-polarised): 6.8 min on 8 vCPUs (Intel Xeon).", "UppASD, classical Heisenberg Monte Carlo temperature scan with the model's ground state and spin waves (2 spins and 1,001 couplings per cell, supercells of some thousands of spins): 9.2 min on 2 vCPUs (Intel Xeon).", "Together these used 73 vCPU-minutes."]}}